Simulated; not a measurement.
{"formula": "CsNa3I4", "space_group": "Cmmm", "property": "orbital make-up of the electronic states", "method": {"name": "r²SCAN+rVV10, with Löwdin's projections of the states", "program": "our DFT code", "known_error": "In our tests on 61 crystals, our DFT code and VASP agreed within 0.05 eV on a centre and 1 point on a share nine times in ten, but another choice of orbitals often changes a share by 10 to 60% of itself, and typically moves a centre by 0.1 eV, or by 0.3 for an early metal's d and 0.7 for a metal's p."}, "notes": ["Our DFT code projects the states on free atoms' orbitals, made orthogonal by Löwdin's method, and our own script averages over energy, so counts and shares are approximate.", "A shell's centre is the mean energy of the middle 80% of its filled states, over all its element's atoms, and its marks are the means around their 10% and 90% points. Its count includes its share of the bonds, so a formally empty shell has one too.", "Energies are from the valence-band top, and states are counted down to −17 eV. A shell may have gaps between its marks, so its centre is a mean and needn't be a level. Weight in a distant band can pull a mark far out, and the centre too.", "The shares of the highest filled and the lowest empty state are means over any states that are degenerate with them. Those within 0.3 eV can differ, since a flatter band nearby can outweigh that state.", "The empty d shell of Cs isn't projected on, so the other atoms' shares take in part of that weight.", "These states are calculated without spin–orbit coupling, which would split Cs 5p and I 5p.", "The remaining notes are on the crystal's structure and ground state.", "The gap of a halide in r²SCAN+rVV10 is typically 25 to 35% too narrow, by our tests.", "With spin–orbit coupling a gap in r²SCAN+rVV10 is usually too narrow, so it needn't be nearer the real one than the gap without."], "caution": "Some of these results are doubtful; see the notes after them.", "values": {"filled_shells": {"Cs 5p": {"electrons_per_atom": 6.0, "centre_eV": -6.9, "lower_mark_eV": -7.0, "upper_mark_eV": -6.6}, "I 5p": {"electrons_per_atom": 5.7, "centre_eV": -0.82, "lower_mark_eV": -1.6, "upper_mark_eV": -0.2}}, "shares_within_0.3_eV_of_the_valence_band_top_percent": {"I 5p": 97, "the rest": 3}, "shares_within_0.3_eV_of_the_conduction_band_bottom_percent": {"I 5p": 4, "the rest": 96}, "shares_of_the_highest_filled_state_percent": {"I 5p": 98, "the rest": 2}, "shares_of_the_lowest_empty_state_percent": {"I 5p": 1, "the rest": 99}}, "structure": {"cell": {"a": 9.747, "b": 13.562, "c": 4.702}, "sites": [["Cs", "2a", 0, 0, 0], ["Na", "2b", 0.5, 0, 0], ["Na", "4f", 0.25, 0.25, 0.5], ["I", "4h", 0.2842, 0, 0.5], ["I", "4i", 0, 0.2667, 0]], "relaxed_in": "r²SCAN+rVV10", "starting_structure": "a calculated one from the Alexandria database"}, "ground_state": {"method": "r²SCAN+rVV10", "program": "our DFT code", "energy_above_hull_meV_per_atom": 67, "magnetic_order": "none"}, "notes_on_the_results": {"notes": ["The highest energy at which Cs 5p holds most of the states is −6.81 eV, and the next band begins 4.80 eV above that.", "The rest of the states lies in shells that aren't named, such as most elements' outer s, or in no orbital, as between the atoms. At the conduction-band bottom it is so large that the named shells are a poor description. Most metals' empty p shells aren't projected on, so their neighbours' counts and shares take in part of that weight."]}, "run_times": {"this_property": ["Our DFT code, r²SCAN+rVV10 single point with density of states (8 atoms, 96 k-points, 588-point k-mesh for the density of states): 25 s on 16 vCPUs (Intel Xeon)."]}}